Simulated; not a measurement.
{"formula": "KNiAsO4·H2O", "space_group": "Pmn2_1", "property": "magnetic ordering temperature, exchange couplings and magnons", "method": {"name": "r²SCAN+U (U = 2.4 eV on Ni) fit to collinear orders' energies, with a classical Monte Carlo", "program": "The DFT code and UppASD 6.0.2", "known_error": "On oxides and fluorides with a U it was mostly too low, and came within a quarter of the measured ordering temperature for 7 of 9 in our first test but only 1 of 11 in a second, where it gave 0.1 to 2 times the measured one, and it was far too high for a ferromagnetic iodide."}, "notes": ["These values belong to the calculated collinear order, which may well not be the real one, and another order would have others.", "The couplings are from the energies of collinear orders, with the relaxed crystal held. 16 runs were made, in cells of up to 40 atoms. The k-meshes have 18 to 36 points.", "The model leaves out anisotropy, which can hold a collinear order against a small gain.", "The Curie–Weiss temperature is much rougher than an ordering temperature, and can have the wrong sign where couplings compete.", "A coupling's neighbours are the number of such pairs that an atom of its first site has, on average.", "With the same couplings, quantum spins S would have mean-field and Curie–Weiss temperatures (S + 1)/S times as large as these classical ones.", "With a U the couplings and magnons may still be too strong. Classical spins order too low, which can hide that in the temperature.", "The remaining notes are on the crystal's structure and ground state.", "In our tests on oxides of divalent Mn or Ni, the gap in r²SCAN with a U was mostly too narrow, by up to 1.8 eV.", "r²SCAN+U can choose the wrong magnetic order, or give one to a crystal that really has none."], "caution": "Some of these results are doubtful; see the notes after them.", "structure": {"cell": {"a": 5.641, "b": 8.417, "c": 4.838}, "sites": [["K", "2a", 0, 0.0471, 0], ["Ni", "2a", 0, 0.4864, 0.1337], ["H", "4b", 0.1381, 0.3103, 0.5373], ["As", "2a", 0, 0.7126, 0.5623], ["O", "2a", 0, 0.2956, 0.4178], ["O", "2a", 0, 0.6882, 0.9071], ["O", "2a", 0, 0.9068, 0.4947], ["O", "4b", 0.2344, 0.6171, 0.4061]], "relaxed_in": "r²SCAN+U (U = 2.4 eV on Ni)", "starting_structure": "a calculated one from the Open Quantum Materials Database"}, "values": {"neel_temperature_K": null, "mean_field_temperature_K": null, "curie_weiss_temperature_K": -31, "model_keeps_the_order": false, "magnon_bandwidth_meV": null, "mean_spins_with_what_they_induce_μB": {"Ni": 2.0}, "chief_couplings": [{"pair": "Ni–Ni", "distance_Å": 3.72, "neighbours": 4, "spins": "opposed", "J_meV": -1.52}, {"pair": "Ni–Ni", "distance_Å": 4.84, "neighbours": 2, "spins": "parallel", "J_meV": 0.02}, {"pair": "Ni–Ni", "distance_Å": 5.64, "neighbours": 2, "spins": "parallel", "J_meV": -1.02}, {"pair": "Ni–Ni", "distance_Å": 7.43, "neighbours": 4, "spins": "parallel", "J_meV": 0.01}, {"pair": "Ni–Ni", "distance_Å": 8.42, "neighbours": 2, "spins": "parallel", "J_meV": 0.0}]}, "ground_state": {"method": "r²SCAN+U", "program": "dft", "energy_above_hull_meV_per_atom": 3, "magnetic_order": "antiferromagnetic"}, "notes_on_the_results": {"notes": ["They are fitted to E = −Σ J e·e over pairs of unit vectors, so a positive J favours parallel spins. There are 5 couplings, out to 8.4 Å, which take in those of longer bonds. The fit misses the energies by 0.00 meV per spin, where those energies span 6.1 meV per spin.", "All of one atom's couplings add up to: Ni +4.11 meV. In such a sum each counts as positive where it favours this order. In the model, parallel spins lie 6.1 meV per spin above this order, with the structure held.", "Cooled in UppASD, the model ends in a spiral or canted state, 0.11 meV per spin below this order. That gain is 5.2% of the cooled state's energy. In that state the Ni–Ni pairs at 3.72 Å that are opposed in this order have a mean cosine of −0.77, and the Ni–Ni pairs at 5.64 Å that are parallel in this order have a mean cosine of +0.17.", "In a classical Monte Carlo (UppASD) the cooled state orders at 4.2 K, against 17 K in mean field. Since that state isn't the collinear order that was calculated, neither of its temperatures is given as a value. In one direction its order has next to no stiffness, since its layers or chains are hardly coupled or since couplings cancel, and a lone layer or chain of such spins never quite orders. So the Monte Carlo's figure is only an estimate: the temperature at which the order spreads across the finite sample that was simulated, or across one of its layers. Whether and where the real crystal orders would depend on its anisotropy and on quantum fluctuations, which are left out."]}, "run_times": {"this_property": ["r²SCAN+U single point, 4 runs (spin-polarised): from 31 s (20 atoms, 36 k-points) to 57 s (40 atoms, 18 k-points) on 4 vCPUs (Intel Xeon), summing to 3.0 min.", "r²SCAN+U single point, 12 runs (40 atoms, spin-polarised): from 17 s (3×3×3 k-mesh) to 28 s (24 k-points) on 16 vCPUs (Intel Xeon), summing to 4.4 min.", "UppASD, classical Heisenberg Monte Carlo temperature scan with the model's ground state (2 spins and 14 couplings per cell, supercells of some thousands of spins): 47 s on 16 vCPUs (AMD EPYC).", "Together these used 94 vCPU-minutes."]}}